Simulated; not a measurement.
{"formula": "FeNi3B2", "space_group": "Fmm2", "property": "relaxed structure and formation energy", "method": {"name": "r²SCAN", "program": "dft", "known_error": "On magnetic metals in our tests, it missed measured formation enthalpies by 0.08 eV per atom and volumes by 2% on average. Its competing phases and elements may have used any of our builds. Put on one zero, their energies agreed within 0.13 meV per atom in nine of ten, but about one magnetic run in fifty ended in another state."}, "notes": ["A learned potential took the relaxation's first steps, and DFT finished it. No distortion of lower symmetry was looked for, except any that an order of spins or orbitals brings, so the crystal may be unstable against one.", "The hull is built from a list of measured and predicted phases of these elements, in the same method. Most of those were relaxed by a learned potential and then loosely by DFT, which in a few left the potential's cell as it was.", "In our tests the cohesive energies of 22 transition metals missed by 0.4 eV per atom on average, and a compound carries its elements' errors in proportion.", "The states at the Fermi level are averaged over about 0.1 eV.", "A label such as Ni1 counts that element's sites, in the structure's order.", "Our list of phases has no other structure of this formula, so none was compared.", "r²SCAN puts the magnetic metals Cr, Fe and Co too low in energy beside many of their compounds, so one that has been made can seem unstable, most of all where that element is among its competing phases. In our tests, the formation energies of CoSb, Co₂P, Zr₂Co, HfCo₂, FeGe, FeSi and Cr₃Si lay about 0.1 to 0.2 eV per atom above measured ones, but those of Pt's alloys with Cr or Fe (CrPt₃, FePt, FePt₃ and Fe₃Pt) lay about as far below.", "r²SCAN can give a metal moments that are too large, or that the real one lacks, and can choose the wrong order."], "caution": "Some of these results are doubtful; see the notes after them.", "values": {"formation_energy_eV_per_atom": -0.228, "energy_above_hull_meV_per_atom": 49, "cohesive_energy_eV_per_atom": 5.4, "band_gap_eV": 0.0, "states_at_fermi_level_per_eV_per_atom": 0.6, "unenhanced_sommerfeld_coefficient_mJ_per_K2_per_mol_of_atoms": 1.41, "density_g_per_cm3": 8.04, "volume_Å3_per_atom": 8.73, "magnetic_order": "ferromagnetic", "kind_of_order_is_decided_in_this_method": false, "net_moment_μB_per_formula_unit": 3.04, "dimensions_of_bonding": 3, "is_polar": true, "nearest_neighbours_Å": {"B–B": 2.08, "Ni–B": 2.12, "Fe–B": 2.17}, "neighbours": {"Fe": "4 B at 2.17 Å and 11 Ni at 2.32 to 2.66 Å", "Ni1": "4 B at 2.15 Å, 3 Fe (1 at 2.32 and 2 at 2.39 Å) and 8 Ni (2 at 2.62 and 6 at 2.67 Å)", "Ni2": "4 B (2 at 2.12 and 2 at 2.13 Å), 7 Ni (3 at 2.40, 1 at 2.62 and 3 at 2.67 Å) and 4 Fe (1 at 2.64 and 3 at 2.66 Å)", "B": "2 B at 2.08 Å, 6 Ni (2 at 2.12, 2 at 2.13 and 2 at 2.15 Å) and 2 Fe at 2.17 Å"}, "lowest_mixture_of_other_formulas": [{"formula": "Ni2B", "space_group": "I4/mcm", "share_of_atoms": 0.75, "formation_energy_eV_per_atom": -0.288, "structure_is_from": "the Materials Project"}, {"formula": "Fe2B", "space_group": "I4/mcm", "share_of_atoms": 0.25, "formation_energy_eV_per_atom": -0.243, "structure_is_from": "the Materials Project"}], "energy_above_that_mixture_meV_per_atom": 49}, "structure": {"cell": {"a": 4.16, "b": 7.195, "c": 7.001}, "sites": [["Fe", "4a", 0, 0, 0], ["Ni", "4a", 0, 0, 0.3314], ["Ni", "8c", 0, 0.1666, 0.6638], ["B", "8b", 0.25, 0.25, 0.4129]], "relaxed_in": "r²SCAN", "before_relaxation": {"source": "a calculated one from the Open Quantum Materials Database", "space_group": "Fmm2", "cell": {"a": 4.211, "b": 7.122, "c": 7.088}, "sites": [["Fe", "4a", 0, 0, 0], ["Ni", "4a", 0, 0, 0.3329], ["Ni", "8c", 0, 0.1674, 0.6666], ["B", "8b", 0.25, 0.25, 0.417]]}}, "notes_on_the_results": {"notes": ["The formation energy is relative to ferromagnetic bcc Fe, ferromagnetic fcc Ni and α-rhombohedral B.", "The relaxed crystal is itself among the listed phases, one from OQMD.", "The magnetic order is undecided, since the lowest states are too close to rank with confidence."]}, "run_times": {"relaxation_and_ground_state": ["The learned potential PET-OMat, first guess at the structure, which DFT may not use (6 atoms): 10 s on 4 vCPUs (AMD EPYC).", "r²SCAN single point, 5 runs (6 atoms): from 10 s (192 k-points, spin-polarised) to 44 s (12×12×12 k-mesh, spin-polarised) on 4 vCPUs (AMD EPYC), summing to 99 s.", "r²SCAN single point, 8 runs (spin-polarised): from 6 s (12 atoms, 432 k-points, light settings) to 34 s (24 atoms, 432 k-points) on 16 vCPUs (AMD EPYC), summing to 2.4 min.", "r²SCAN relaxation, 4 runs (spin-polarised): from 13 s (6 atoms, 9×9×9 k-mesh, 6 steps) to 31 s (24 atoms, 192 k-points, 6 steps) on 16 vCPUs (AMD EPYC), summing to 88 s.", "r²SCAN single point with band energies (6 atoms, 12×12×12 k-mesh, bands at 621 k-points, spin-polarised): 29 s on 16 vCPUs (AMD EPYC).", "Together these used 76 vCPU-minutes."]}}